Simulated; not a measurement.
{"formula": "SrLaFeSnO6", "space_group": "Pc", "property": "band gap", "method": {"name": "HSE06, without phonons or spin–orbit coupling, but for the values that name the coupling", "program": "dft", "known_error": "In our tests on 44 magnetic insulators of 3d metals, HSE06 missed the measured gap, mostly an edge of absorption, by 0.7 eV on average, and was usually too wide."}, "notes": ["Whether the gap is direct is judged in the zone of the magnetic cell, which is twice as large as the crystal's primitive cell and folds its bands.", "Excitations within a partly filled d shell can absorb light far below this gap.", "That is with the moments along c, and is only an estimate, since a magnet's band edges may be other states in the two methods.", "The remaining notes are on the crystal's structure and ground state.", "r²SCAN+U can choose the wrong magnetic order, or give one to a crystal that really has none."], "values": {"band_gap_eV": 3.8, "gap_type": "indirect, but nearly direct", "least_direct_gap_eV": 3.81, "band_gap_with_spin_orbit_eV": 3.79, "sizes_of_the_largest_moments_within_atomic_spheres_μB": {"Fe": 4.05}}, "structure": {"cell": {"a": 5.644, "b": 5.68, "c": 9.771, "beta": 125.16}, "sites": [["Sr", "2a", 0, 0.2231, 0], ["La", "2a", 0.4846, 0.2874, 0.4993], ["Fe", "2a", 0.2445, 0.2481, 0.7504], ["Sn", "2a", 0.7441, 0.2466, 0.2498], ["O", "2a", 0.0064, 0.4708, 0.7877], ["O", "2a", 0.0783, 0.0371, 0.292], ["O", "2a", 0.4264, 0.4731, 0.2117], ["O", "2a", 0.4906, 0.0421, 0.7078], ["O", "2a", 0.5586, 0.2707, 0.9974], ["O", "2a", 0.9128, 0.236, 0.5016]], "relaxed_in": "r²SCAN+U (U = 2.5 eV on Fe)", "starting_structure": "a calculated one from the Materials Project"}, "ground_state": {"method": "r²SCAN+U", "program": "dft", "energy_above_hull_meV_per_atom": 24, "band_gap_eV": 2.79, "band_gap_with_spin_orbit_eV": 2.77, "magnetic_order": "antiferromagnetic"}, "notes_on_the_results": {"notes": ["The gap with spin–orbit coupling is HSE06's, less the 0.01 eV that the coupling takes from the gap in r²SCAN+U on this structure."]}, "run_times": {"this_property": ["HSE06 single point with band energies (40 atoms, 16 k-points, bands at 3 k-points, spin-polarised): 98 s on 32 vCPUs (AMD EPYC)."]}}